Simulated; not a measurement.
{"formula": "LaY3O6", "space_group": "C2", "property": "point defect", "of": {"defect": "Cl on O's site", "site": ["O", "4c", 0.1565, 0.4112, 0.0219]}, "method": {"name": "r²SCAN supercell at one k-point, searched from several starting structures in PBEsol, corrected for its size, and set against HSE06's band edges", "program": "VASP 6.6.1, with our DFT code for the band edges and the permittivity, and pydefect 0.10.1 for the correction"}, "notes": ["Charges from +1 to −1 were calculated, in a supercell of 80 atoms whose images lie 10.8 Å apart. There, at one mean-value k-point, away from Γ, VASP relaxed twelve defect structures with PBEsol, and then, with r²SCAN, the best at each charge that the defect held. A relaxation stops, often at its first step in the second functional, once it is predicted to gain under 4 meV more in the first or 8 meV in the second, and that gain is counted. One that runs out of steps may have up to 50 meV left. The size correction (after Kumagai and Oba) uses a static permittivity of 14.0 to 14.2 by axis. Of three sites it is on the one that is lowest at a charge of +1, by 0.11 and 0.18 eV in PBEsol. Its other charges were started only there, and on another site its levels may differ. Of the twelve sites that O has, only three were calculated.", "The remaining notes are on the crystal's structure and ground state.", "The gap in r²SCAN is typically 20 to 30% too narrow, by our tests."], "caution": "Some of these results are doubtful; see the notes after them.", "values": {"host_band_gap_eV": 5.19, "stable_charges": [1, 0], "further_charges_may_be_stable": true, "transition_levels": [{"charges": "+1/0", "above_valence_band_eV": null, "below_conduction_band_eV": null}], "formation_energy_with_fermi_level_at_valence_band_top_eV": {"+1": -2.13, "0": null}, "formation_energy_with_fermi_level_in_mid_gap_eV": 0.47, "growth_for_these_energies": {"favours_the_defect": "most", "chemical_potentials_from_elements_at_0_K_eV": {"Cl": -4.39, "O": -6.14}, "in_equilibrium_with": ["the phases into which the crystal would decompose, in its place", "elemental La", "solid La₂O₃ from the Materials Project", "solid LaOCl from the Materials Project"]}, "unpaired_electrons": {"+1": 0, "0": 1}}, "structure": {"cell": {"a": 15.293, "b": 10.789, "c": 10.785, "beta": 134.85}, "sites": [["La", "2a", 0, 0, 0], ["La", "2a", 0, 0.4939, 0], ["La", "4c", 0.03, 0.7764, 0.2831], ["Y", "2b", 0, 0.0609, 0.5], ["Y", "2b", 0, 0.5543, 0.5], ["Y", "4c", 0.0344, 0.2758, 0.7812], ["Y", "4c", 0.2415, 0.2789, 0.7386], ["Y", "4c", 0.2485, 0.5261, 0.9667], ["Y", "4c", 0.2487, 0.0262, 0.5339], ["Y", "4c", 0.2497, 0.2742, 0.249], ["O", "4c", 0.1056, 0.4049, 0.7045], ["O", "4c", 0.114, 0.1517, 0.0087], ["O", "4c", 0.1152, 0.1755, 0.4747], ["O", "4c", 0.1156, 0.9096, 0.5266], ["O", "4c", 0.1232, 0.3699, 0.2684], ["O", "4c", 0.1227, 0.6482, 0.2189], ["O", "4c", 0.123, 0.6698, 0.7568], ["O", "4c", 0.1317, 0.8761, 0.993], ["O", "4c", 0.1519, 0.1361, 0.7811], ["O", "4c", 0.1534, 0.6302, 0.5256], ["O", "4c", 0.1565, 0.4112, 0.0219], ["O", "4c", 0.1591, 0.9171, 0.2917]], "relaxed_in": "r²SCAN", "starting_structure": "a guess, made by putting other elements into another crystal's structure, and relaxing or resizing it with learned potentials"}, "ground_state": {"method": "r²SCAN", "program": "our DFT code", "energy_above_hull_meV_per_atom": 22, "magnetic_order": "none"}, "notes_on_the_results": {"notes": ["Aligned by the mean electrostatic potential, HSE06's valence-band top lies 0.72 eV below r²SCAN's, and its conduction-band bottom 0.29 eV above r²SCAN's, whose gap is 4.18 eV with the supercell's settings. Unless it is said below, a deep level stays put while those edges move, so its depth changes by that edge's shift.", "It isn't known whether the defect can turn negative.", "At a charge of +1, it has 3 Y at 2.52 to 2.78 Å, 1 La at 2.74 Å and 3 O at 2.94 to 3.06 Å, where O had 3 Y at 2.25 to 2.35 Å, 1 La at 2.40 Å and 2 O at 2.86 to 3.07 Å, and lies 0.3 Å off the site. At a charge of 0 the defect has the localised electron. 26% of its orbital is on one La, with 32% in all on two Y and 17% on another La nearby. The first La's 5 bonds to O, of 2.29 to 2.51 Å, lengthen by between 0.01 and 0.07 Å, and its bond to Cl, of 2.74 Å, lengthens by 0.05 Å.", "These energies put the crystal 22 meV per atom above its competing phases of other formulas, which is within the functional's error, so it is taken as level with them, which narrows the chemical potentials' range or fixes them.", "The following capture's numbers are only for information, and aren't settled, since the energy of one of its two charges isn't. At a charge of 0 the defect can capture a hole from the valence-band top, which frees 4.33 eV. The atoms then move, by 2.6 amu^½ Å in mass-weighted distance, and give 0.92 eV to phonons, so the emission peaks at 3.40 eV. Of that relaxation, 0.30 eV is the correction for the cell's size, mostly for the ions' polarisation beyond it. The motion and its forces are only those within the cell. By the forces that set off that motion, the phonons' mean energy is 50 meV, and so the Huang–Rhys factor is 19. That makes the band 0.51 eV wide at half its height in the cold, and 0.59 eV at 300 K. The two states' parabolas cross 3.1 eV up, which is the classical barrier to capture without light. Any error in HSE06's gap passes into these energies.", "Much of the conduction-band bottom lies on La, whose 4f levels r²SCAN misplaces, so the defect's levels are less sure than usual. At a charge of −1 the extra electrons spread widely from each of the search's usual starting structures that settled in PBEsol, whose conduction band lies too low. So four distorted starting structures were relaxed again at a k-point where that band lies 0.37 eV higher. None gave a settled structure with those electrons localised in the gap. A DX centre isn't ruled out.", "At a charge of 0 the electron settles on La, whose empty 4f levels r²SCAN puts too low, so that charge's energy and levels aren't settled.", "These numbers aren't settled, and are only for information. With the Fermi level at the valence-band top, the formation energy came out at 2.20 eV at a charge of 0. A localised carrier's energy is from an orbital of the distorted cell without it, and moves with its band edge from r²SCAN to HSE06. Counted from the valence-band top, the runs put the level (+1/0) at 4.33 eV.", "Cl₂ and O₂ are taken as no richer than at 1000 K and 1 bar, and all else is at 0 K. With the Fermi level less than 2.13 eV above the valence-band top its energy is below zero, so it would form until it had pushed the Fermi level back.", "Only the nearest neighbours are listed, so longer bonds may be left out. HSE06 often makes so wide a gap too narrow, by a few tenths of an eV or, in the widest, by over 2 eV, so levels may lie further from one edge or both than is given, and one just inside the true gap may be missed. The edges' error also passes into the formation energies of charged states, and of those with a shallow or localised carrier."], "on_the_method": {"known_error": "Twenty donors' levels were 0.15 eV from measured ones on average, but the seven deeper than 0.1 eV were 0.4 off and the worst 1.4; formation energies were 0.5 eV off for Schottky and Frenkel pairs, nearly all in halides, and a like calculation of neutral oxygen vacancies was 0.8 eV off."}}, "run_times": {"this_property": ["Our DFT code, r²SCAN single point (40 atoms, 24 k-points): 25 s on 16 vCPUs (Intel Xeon).", "Our DFT code, HSE06 single point with band energies (40 atoms, 2×2×2 k-mesh, bands at 1 k-point): 6.3 min on 16 vCPUs (Intel Xeon).", "Our DFT code, r²SCAN single point with band energies (40 atoms, 3×3×3 k-mesh, bands at 4 k-points): 33 s on 16 vCPUs (Intel Xeon).", "Our DFT code, r²SCAN DFPT Γ-point phonons, permittivity and Born charges with their ground state (40 atoms, 24 k-points, further k-points of its own for the field's response): 4.6 min on 16 vCPUs (AMD EPYC).", "pydefect, finite-size charge corrections, 16 runs: 2 to 4 s each on 4 vCPUs, summing to 47 s.", "Its runs, timed or not, include those on the perfect crystal, and any on an element, but not those behind its hull of competing phases."]}}